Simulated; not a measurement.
{"property": "adsorption energy", "adsorbate": "Hf(MeCp)2Me(OMe)", "adsorbate_name": "methoxo(methyl)bis(methylcyclopentadienyl)hafnium", "adsorbate_formula": "C14H20HfO", "surface": "Ru(0001), with a quarter layer of O in hcp hollows (2×2)", "series": ["Adsorption of compounds of Hf on Ru(0001), with a quarter layer of O in hcp hollows (2×2), changing the ligands", "Adsorption of Hf(MeCp)2Me(OMe) on metals with adsorbed O, changing the metal, with its usual cover of O", "Adsorption of Hf(MeCp)2Me(OMe) on the metals, nitrides and oxides that meet in selective deposition, changing the surface", "Adsorption of Hf(MeCp)2Me(OMe) on Ru(0001), changing how the surface is ended"], "definition": "The energy of the slab with one adsorbate, less those of the relaxed clean slab and the free adsorbate, so that a negative one means binding. It has no zero-point, thermal or spin–orbit term.", "method": "Plane-wave PAW DFT, with a dipole correction and Gaussian smearing of 0.2 eV, extrapolated to none. r²SCAN+rVV10 relaxed the slabs at a cutoff of 570 eV with a shifted 2×2 mesh, and their energies are single points with a shifted 3×3 mesh. rev-vdW-DF2 and vdW-DF2 each relaxed the lowest structure and its references again, with no search of its own (so a looser form may be lower in it) and with the slab scaled to its own lattice, at 510 eV (570 for vdW-DF2). The free adsorbate is in a box, at Γ with 0.01 eV of smearing, relaxed from a conformer that the learned potential OrbMol chose. The DFT code's cutoffs are the middle of a smooth edge, and its single points have its search for lower electronic states. The slab's runs have no spin.", "slab": "The slab was cut from the bulk crystal, with 4 atomic layers. The lowest 2 are held at the bulk's places. Its pattern was then repeated in a wider cell. Its cell has 112 Ru and 7 O, and one adsorbate on one side, which is 0.57 per nm².", "search": "The learned potential PET-MAD with D3 and another learned potential proposed poses from 240 starts and 48 further moves. DFT took a few steps in 16 trials, and went on to relax 7. The search was for the whole molecule, and didn't look for its reactions, whose products may lie much lower. A further search with PET-MAD, from 80 more starts, let the molecule's ligands slip on its metal, and DFT's trials include its best whole poses. Starts were put in contact, so a barrier may lie between the gas and a structure here.", "known_errors": "This sort of face wasn't checked against measurements. On others r²SCAN+rVV10 mostly bound small adsorbates too strongly, with mean errors of 23% for atoms, radicals and CO on bare metals, 31% for other molecules there and 41% on bare conducting compounds. Against the RPA on its own structures, on Cu, Ru, Mo and TiN, r²SCAN+rVV10 bound molecules more strongly by 0.42 eV on average (44%, in 38 cases), and atoms and radicals by 0.45 eV (12%, in 17). rev-vdW-DF2 did so by 21% and 13%. In 70 random cases, two searches that were at least as thorough as this one differed by over 0.05 eV in five (by up to 1.2 eV, or about 50%), and in a sixth only one of them found a minimum with the molecule whole. So a lower structure is missed in a few per cent or more. In 25 cases, 1.3 to 2 times the area moved the energy by 0.02 eV on average (1%), and 0.19 at most. On ten metallic faces two more held layers moved CO's and O's energies by 0.06 eV on average (2%), and by 0.13 at most.", "adsorption_energy_eV": {"r²SCAN+rVV10": -1.99, "rev-vdW-DF2": -1.42, "vdW-DF2": -0.79}, "agreement": "The 3 functionals agree on the sign. They span 1.20 eV, or 60% of r²SCAN+rVV10's value.", "lower_product_from_another_start": {"about": "So in r²SCAN+rVV10 the whole adsorbate is at best metastable. The barrier to this wasn't calculated and may be high, and other products may lie lower.", "binding": "It is split into C13H17HfO (bonded to the surface's O) and CH3 (bonded to the surface's Ru). Within the adsorbate 1 Hf–C bond opened.", "energy_from_the_same_zero_eV": {"r²SCAN+rVV10": -2.83, "rev-vdW-DF2": -2.36, "vdW-DF2": -1.88}}, "log10_of_the_desorption_rate_per_s": {"about": "Only an estimate, which takes the binding energy for the barrier. Its prefactor of 1e16 per second is assumed, and could be off by two or three powers of ten. Each 0.1 eV of error in the energy is about another, and r²SCAN+rVV10 mostly binds too strongly, so the true rate is probably higher, and may lie outside the range. A reaction may come first.", "150 °C": {"r²SCAN+rVV10": -8, "range_over_the_functionals": [-8, 7]}, "300 °C": {"r²SCAN+rVV10": -1, "range_over_the_functionals": [-1, 9]}}, "in_r²SCAN+rVV10": {"geometry": {"about": "A bond here is a distance within 0.4 Å of the sum of two covalent radii, or 0.3 Å with H.", "binding": "Its Hf is bonded to 1 O of the surface; its O is bonded to 1 Ru of the surface; 2 of its H are each bonded to 1 Ru of the surface.", "bonds_to_the_surface": {"adsorbate Hf (which had bonds to 11 C and 1 O) to surface O (which had bonds to 3 Ru)": {"ang": [2.2], "bond_index_ICOBI": [0.45]}, "adsorbate O (which had bonds to 1 C and 1 Hf) to surface Ru (which had 1 O among its neighbours)": {"ang": [2.21], "bond_index_ICOBI": [0.28]}, "adsorbate H (which had bonds to 1 C) to surface Ru": {"ang": [2.02, 2.04], "bond_index_ICOBI": [0.07, 0.06]}}, "height_of_its_lowest_O_over_the_outermost_O_ang": 1.26, "its_most_changed_bonds_free_and_adsorbed_ang": {"Hf–O": [[1.931, 2.235]], "Hf–C": [[2.257, 2.377], [2.491, 2.53], [2.5, 2.537], [2.529, 2.552]], "C–H": [[1.09, 1.127], [1.093, 1.125], [1.095, 1.108], [1.094, 1.102]]}, "angles_free_and_adsorbed_deg": {"at its bonded O": [[156.0], [126.5]]}, "largest_move_in_the_slab_but_for_H_ang": {"Ru": 0.2}, "shortest_distance_to_its_periodic_images_ang": 6.82}, "parts_of_the_energy_eV": {"straining_the_slab": 0.36, "straining_the_adsorbate": 1.7, "joining_the_two_in_those_shapes": -4.05}, "rVV10's_term_within_the_whole_eV": -1.39, "bader_charges_e": {"net_on_the_adsorbate's_atoms": 0.23, "at_its_closest_bonds_before_and_after": {"adsorbate Hf (which had bonds to 11 C and 1 O)": [2.27, 2.29], "surface O (which had bonds to 3 Ru)": [-0.93, -1.08], "adsorbate O (which had bonds to 1 C and 1 Hf)": [-1.24, -1.17], "surface Ru (which had 1 O among its neighbours)": [0.24, 0.39]}}, "dipole_of_the_free_adsorbate_debye": 1.68, "work_function_clean_and_covered_eV": [5.29, 4.07], "d_band_centre_of_the_clean_site_from_the_fermi_level_eV": {"Ru": -1.8}, "other_relaxed_structures": [{"binding": "1 of its C is bonded to 1 Ru of the surface.", "closest_bonds": ["adsorbate C (which had bonds to 3 H and 1 Hf) to surface Ru, 2.19 Å"], "energy_from_the_same_zero_eV": -1.95}], "structure": {"about": "In Å, from the slab's nearest atom, with z along the outward normal.", "cell_ang": [[14.271, 0.0, 0.0], [-7.136, 12.359, 0.0], [0.0, 0.0, 31.0]], "adsorbate": ["Hf -1.99 -2.54 3.47", "C -0.73 -0.92 4.93", "C 0.00 -0.91 3.71", "C 0.22 0.25 2.81", "C 0.54 -2.21 3.54", "C 0.19 -2.99 4.67", "C -0.56 -2.18 5.54", "H -1.23 -0.06 5.36", "H -0.50 0.19 1.95", "H 1.25 0.29 2.48", "H -0.04 1.20 3.28", "H 1.14 -2.53 2.70", "H 0.48 -4.02 4.84", "H -0.93 -2.47 6.51", "C -3.96 -2.16 4.96", "C -4.55 -2.54 3.72", "C -5.45 -1.72 2.87", "C -4.16 -3.87 3.47", "C -3.39 -4.34 4.56", "C -3.30 -3.29 5.49", "H -4.10 -1.21 5.45", "H -6.32 -2.29 2.56", "H -4.88 -1.34 1.97", "H -5.78 -0.81 3.36", "H -4.43 -4.45 2.59", "H -2.98 -5.33 4.67", "H -2.83 -3.35 6.46", "C -1.20 -4.64 2.71", "H -2.02 -5.02 2.07", "H -0.29 -4.40 2.13", "H -0.93 -5.45 3.40", "C -3.08 0.53 3.11", "O -2.66 -0.65 2.47", "H -4.09 0.82 2.78", "H -2.41 1.37 2.89", "H -3.11 0.39 4.19"], "nearest_atoms_of_the_slab": ["Ru 0.00 0.00 0.00", "Ru -5.11 -1.77 0.00", "O -1.98 -2.53 1.27", "Ru -2.60 -0.77 0.27", "Ru -1.03 -5.29 0.01", "O 3.05 -0.59 1.20", "O -7.14 -4.12 1.20", "O -6.14 1.17 1.21", "O -1.01 2.94 1.21", "Ru -3.14 -3.63 0.03", "Ru -0.39 -2.68 0.03", "Ru 1.52 -4.33 0.05", "Ru -4.52 0.89 0.05", "Ru -5.53 -4.44 0.05", "Ru -3.62 -6.11 0.05", "Ru 2.53 0.97 0.05", "Ru 1.99 -1.84 0.05", "Ru -7.69 -2.57 0.06", "Ru -2.11 1.72 0.05", "O 2.04 -5.88 1.20", "O -3.07 -7.65 1.20", "Ru -7.21 -0.06 0.06", "Ru 0.60 2.64 0.06", "Ru -1.45 -7.97 0.07", "Ru 0.96 -7.13 0.07"]}}, "as_the_other_functionals_relaxed_it": {"rev-vdW-DF2": {"lattice_longer_by_percent": 0.5, "binding": "Its Hf is bonded to 1 O of the surface; its O is bonded to 1 Ru of the surface; 1 of its H is bonded to 1 Ru of the surface.", "bond_from_its_Hf_to_O_ang": 2.22}, "vdW-DF2": {"lattice_longer_by_percent": 3.6, "binding": "Its Hf is bonded to 1 O of the surface; its O is bonded to 1 Ru of the surface.", "bond_from_its_Hf_to_O_ang": 2.31}}, "orbital_levels_from_the_vacuum_eV": {"about": "An empty level within 1.2 eV of the vacuum is left out.", "r²SCAN+rVV10": {"free_adsorbate": {"highest_filled": -5.34}}}, "runs_below": "They are those on the slab with its adsorbate, and any that ran out of memory. The references' had like inputs, and are left out with their warnings. The first steps were stopped after six on purpose, which the DFT code can call a failure.", "run_times": ["relaxations with a learned potential, and not DFT (155 atoms): 50 s on one shared H100.", "search for poses with the learned potential PET-MAD-S 1.6.0 and D3, 2 runs (155 atoms): 2,426 to 2,497 s each on 16 vCPUs (AMD EPYC).", "r²SCAN+rVV10 first steps from several poses in the DFT code, 5 runs (155 atoms): 1,172 to 2,706 s each on 16 vCPUs (AMD EPYC).", "r²SCAN+rVV10 relaxation, 9 runs (155 atoms): 591 to 3,020 s each on 16 vCPUs (AMD EPYC, Intel Xeon).", "r²SCAN+rVV10 single point, 4 runs (155 atoms): 626 to 1,212 s each on 32 vCPUs (AMD EPYC).", "rev-vdW-DF2 relaxation, 2 runs (155 atoms): 1,097 to 1,318 s each on 16 vCPUs (AMD EPYC, Intel Xeon).", "rev-vdW-DF2 single point, 2 runs (155 atoms): 175 to 210 s each on 32 vCPUs (AMD EPYC).", "vdW-DF2 relaxation, 2 runs (155 atoms): 1,543 to 1,803 s each on 16 vCPUs (AMD EPYC).", "vdW-DF2 single point, 2 runs (155 atoms): 229 to 282 s each on 32 vCPUs (AMD EPYC)."]}